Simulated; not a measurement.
{"formula": "K3NbSe4", "space_group": "Pnma", "property": "point defect", "of": {"defect": "Hf on Nb's site"}, "method": {"name": "r²SCAN+rVV10 supercell at one k-point, searched from several starting structures in PBEsol, corrected for its size, and set against HSE06's band edges", "program": "VASP 6.6.1, with our DFT code for the band edges and the permittivity, and pydefect 0.10.1 for the correction", "known_error": "Twenty-four acceptors' levels were 0.26 eV from measured ones on average, and mostly too deep, and localised holes were up to 0.8 eV too deep; formation energies were 0.5 eV off for Schottky and Frenkel pairs, nearly all in halides, and a like calculation of neutral oxygen vacancies was 0.8 eV off."}, "notes": ["Charges from +1 to −1 were calculated, in a supercell of 64 atoms whose images lie 13.6 Å apart. There, at one mean-value k-point, away from Γ, VASP relaxed eleven defect structures with PBEsol, and then, with r²SCAN+rVV10, the best at each charge that the defect held. A relaxation stops, often at its first step in the second functional, once it is predicted to gain under 4 meV more in the first or 8 meV in the second, and that gain is counted. One that runs out of steps may have up to 50 meV left. The size correction (after Kumagai and Oba) uses a static permittivity of 6.9 to 10.8 by axis.", "Where Hf has a partly filled d or f shell, its levels are less sure, since r²SCAN misplaces such a shell.", "Spin–orbit coupling is left out, though it is strong in the 5d shell of Hf, so any level or spin that involves that shell is less sure.", "The remaining notes are on the crystal's structure and ground state.", "The gap in r²SCAN+rVV10 is typically 20 to 30% too narrow, by our tests."], "caution": "Some of these results are doubtful; see the notes after them.", "values": {"host_band_gap_eV": 2.66, "stable_charges": [0, -1], "further_charges_may_be_stable": true, "transition_levels": [{"charges": "0/-1", "above_valence_band_eV": 0.83, "below_conduction_band_eV": 1.83, "kind": "hole localised at the defect"}], "formation_energy_with_fermi_level_at_valence_band_top_eV": {"+1": 1.26, "0": 0.74, "-1": 1.57}, "formation_energy_with_fermi_level_in_mid_gap_eV": 0.24, "growth_for_these_energies": {"favours_the_defect": "most", "chemical_potentials_from_elements_at_0_K_eV": {"Hf": -4.63, "Nb": -3.51}, "in_equilibrium_with": ["solid K₂Se₃ from the Materials Project", "solid K₄HfSe₄ (structure by analogy)", "solid K₂HfSe₃ from OQMD"]}, "unpaired_electrons": {"0": 1, "-1": 0}}, "structure": {"cell": {"a": 9.597, "b": 11.005, "c": 9.659}, "sites": [["K", "4c", 0.1298, 0.25, 0.0886], ["K", "8d", 0.0562, 0.5457, 0.2923], ["Nb", "4c", 0.2122, 0.25, 0.5156], ["Se", "4c", 0.19, 0.25, 0.7624], ["Se", "4c", 0.4824, 0.25, 0.0848], ["Se", "8d", 0.1657, 0.5698, 0.9479]], "relaxed_in": "r²SCAN+rVV10", "starting_structure": "a calculated one from the Materials Project"}, "ground_state": {"method": "r²SCAN+rVV10", "program": "our DFT code", "energy_above_hull_meV_per_atom": 0, "magnetic_order": "none"}, "notes_on_the_results": {"notes": ["Aligned by the mean electrostatic potential, HSE06's valence-band top lies 0.25 eV below r²SCAN+rVV10's, and its conduction-band bottom 0.29 eV above r²SCAN+rVV10's, whose gap is 2.12 eV with the supercell's settings. Unless it is said below, a deep level stays put while those edges move, so its depth changes by that edge's shift.", "At the level (0/−1) the hole is localised on a single Se (one with 1 Hf and 5 K neighbours). Its energy is taken from the orbital that it empties, in the distorted cell with that orbital filled, since r²SCAN would spread it out, and moves with the valence-band top from r²SCAN to HSE06. In our tests holes that spread this far over their neighbours came out 0.2 to 0.3 eV too deep in a cell of the usual size. It isn't known whether the defect can turn positive, since no starting structure put a second hole into the first one's distortion.", "At a charge of −1, it has 4 Se at 2.49 Å, where Nb had 4 Se at 2.40 Å. At a charge of 0 the defect has the localised hole. 42% of its orbital is on one Se, with 33% in all on three more Se nearby. The first Se's bond to Hf, of 2.48 Å, lengthens by 0.05 Å, and its 5 bonds to K, of 3.28 to 3.55 Å, lengthen by between 0.02 and 0.14 Å.", "At a charge of +1 it or the atoms near it can rearrange, but the best such structure that was found misses being stable by 0.53 eV where it comes nearest: it has 4 Se at 2.41 to 2.58 Å, where Nb had 4 Se at 2.40 Å, and lies 0.4 Å off the site, and one Se atom has moved 1.2 Å off its site, and two Se have formed a bond of 2.47 Å.", "The following capture's numbers are only for information, and aren't settled, since the carrier is loosely trapped, and in GaN such a one's emission came out 0.8 eV too low. At a charge of 0 the defect can capture an electron from the conduction-band bottom, which frees 1.83 eV. The atoms then move, by 4.4 amu^½ Å in mass-weighted distance, and give 0.38 eV to phonons, so the emission peaks at 1.45 eV. Of that relaxation, 0.16 eV is the correction for the cell's size, mostly for the ions' polarisation beyond it. The motion and its forces are only those within the cell. By the forces that set off that motion, the phonons' mean energy is 19 meV, and so the Huang–Rhys factor is 20. That makes the band 0.20 eV wide at half its height in the cold, and 0.34 eV at 300 K. The two states' parabolas cross 1.4 eV up, which is the classical barrier to capture without light. Any error in HSE06's gap passes into these energies.", "With the Fermi level less than 1.09 eV below the conduction-band bottom its energy is below zero, so it would form until it had pushed the Fermi level back.", "Only the nearest neighbours are listed, so longer bonds may be left out. HSE06 often makes so wide a gap too narrow, by a few tenths of an eV or, in the widest, by over 2 eV, so levels may lie further from one edge or both than is given, and one just inside the true gap may be missed. The edges' error also passes into the formation energies of charged states, and of those with a shallow or localised carrier."]}, "run_times": {"this_property": ["Our DFT code, r²SCAN single point (32 atoms, 8 k-points): 24 s on 4 vCPUs (AMD EPYC).", "Our DFT code, r²SCAN single point (32 atoms, 36 k-points): 13 s on 16 vCPUs (AMD EPYC).", "Our DFT code, r²SCAN single point with band energies, 2 runs (32 atoms): 9 s (3×3×3 k-mesh, bands at 4 k-points) and 27 s (8 k-points, bands at 46 k-points) on 16 vCPUs (AMD EPYC).", "Our DFT code, r²SCAN single point with band energies (32 atoms, 8 k-points, bands at 4 k-points): 27 s on 4 vCPUs (AMD EPYC).", "Our DFT code, HSE06 single point (32 atoms, 4 k-points): 3.0 min on 32 vCPUs (Intel Xeon).", "Our DFT code, r²SCAN DFPT Γ-point phonons, permittivity and Born charges with their ground state (32 atoms, 3×3×3 k-mesh, further k-points of its own for the field's response): 7.2 min on 16 vCPUs (Intel Xeon).", "pydefect, finite-size charge corrections, 19 runs: 2 to 3 s each on 4 vCPUs (AMD EPYC), summing to 53 s.", "Its runs, timed or not, include those on the perfect crystal, and any on an element, but not those behind its hull of competing phases."]}}